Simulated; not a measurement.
{"formula": "BaSnS3", "space_group": "Pnma", "property": "lattice thermal conductivity", "of": {"temperature_K": 600}, "method": {"name": "the phonons' Boltzmann equation with three-phonon, four-phonon and isotope scattering, and wave-like tunnelling between branches, on forces from r²SCAN+rVV10", "program": "The DFT code, phono3py 4.13 and FourPhonon 1.3, with our own scripts for the force constants", "known_error": "In our test of r²SCAN near 300 K on 7 crystals with such strongly damped phonons, it was typically a factor of 1.4 from the measured value, and mostly too low."}, "notes": ["The crystal is taken as perfectly ordered, and any mixing of its elements on one kind of site, as in a solid solution, would usually lower the conductivity, and greatly if their masses differ widely.", "The conductivity is a mean over directions, for the perfect lattice as it is at 0 K, whether or not that survives to this temperature.", "The force constants were fitted to the forces in 70 randomly displaced supercells, with Born charges found by perturbation theory with r²SCAN.", "The strongest bonds set the cubic forces' share, which says little of a loosely held atom.", "The carriers' medians are weighted by the heat that each mode carries, and that of the free path needn't be the product of the other two. These medians follow whichever modes still carry the heat, so more scattering can raise them.", "Branches are counted from the lowest at each wavevector.", "The phonons' mesh has 315 wavevectors, and a listed mode's share of the heat is that of all its equivalent wavevectors together. The modes nearest Γ also stand for the longer waves that the mesh misses, so their shares, and those of the lowest frequencies, depend on the mesh.", "Tunnelling between branches is in the conductivity, and is left out of the shares of the heat and of the medians.", "The grains' walls are taken to scatter every phonon. The values by axis within one grain have the bulk crystal's tunnelling.", "An element's sites are numbered in the order in which the structure lists them.", "Wavevectors q are in the reciprocal axes of the conventional cell.", "The values leave out spin–orbit coupling.", "The remaining notes are on the crystal's structure and ground state.", "The gap in r²SCAN+rVV10 is typically 20 to 30% too narrow, by our tests."], "caution": "Some of these results are doubtful; see the notes after them.", "structure": {"cell": {"a": 8.533, "b": 3.933, "c": 14.56}, "sites": [["Ba", "4c", 0.0775, 0.25, 0.174], ["Sn", "4c", 0.3322, 0.25, 0.9427], ["S", "4c", 0.21, 0.25, 0.7903], ["S", "4c", 0.3387, 0.25, 0.5025], ["S", "4c", 0.4719, 0.25, 0.1011]], "relaxed_in": "r²SCAN+rVV10", "starting_structure": "a calculated one from the Materials Project"}, "values": {"conductivity_W_per_m_K": 1.4, "conductivity_by_axis_W_per_m_K": {"a": 1.1, "b": 1.9, "c": 1.2}, "isotopically_pure_conductivity_W_per_m_K": 1.4, "conductivity_in_100_nm_grains_W_per_m_K": 1.2, "conductivity_by_axis_within_one_100_nm_grain_W_per_m_K": {"a": 0.94, "b": 1.6, "c": 0.95}, "frequency_below_which_heat_is_carried_in_100_nm_grains_cm-1": {"50%": 49, "90%": 116}, "percent_of_heat_by_the_lowest_three_branches_in_100_nm_grains": 48, "lattice_thermal_diffusivity_mm2_per_s": 0.86, "isochoric_heat_capacity_MJ_per_m3_K": 1.66, "heat_carriers": {"median_free_path_nm": 16, "median_speed_km_per_s": 2.3, "median_lifetime_ps": 6.6, "percent_of_heat_capacity_that_carries_half_the_heat": 0.8}, "frequency_below_which_heat_is_carried_cm-1": {"50%": 42, "90%": 104}, "percent_of_heat_by_frequency_cm-1": {"0 to 20": 11, "20 to 40": 33, "40 to 60": 25, "60 to 80": 13, "80 to 100": 6, "100 to 120": 4, "120 to 140": 2, "140 to 160": 0, "over 160": 5}, "percent_of_heat_by_branch": {"1": 22, "2": 17, "3": 16, "4": 5, "5": 12, "6": 2, "7 to 60": 26}, "modes_that_carry_the_most_heat": [{"branch": 3, "at": "q = (0, 1/15, 0)", "equivalent_wavevectors": 2, "frequency_cm-1": 26, "speed_km_per_s": 4.5, "lifetime_ps": 24, "percent_of_heat": 3.6}, {"branch": 5, "at": "q = (0, 1/15, 1/3)", "equivalent_wavevectors": 4, "frequency_cm-1": 42, "speed_km_per_s": 4.1, "lifetime_ps": 13, "percent_of_heat": 3.5}, {"branch": 5, "at": "q = (1/7, 1/15, 1/3)", "equivalent_wavevectors": 8, "frequency_cm-1": 49, "speed_km_per_s": 4.0, "lifetime_ps": 7.4, "percent_of_heat": 3.2}, {"branch": 5, "at": "q = (1/7, 0, 1/3)", "equivalent_wavevectors": 4, "frequency_cm-1": 41, "speed_km_per_s": 3.9, "lifetime_ps": 12, "percent_of_heat": 2.9}, {"branch": 1, "at": "q = (0, 1/15, 0)", "equivalent_wavevectors": 2, "frequency_cm-1": 15, "speed_km_per_s": 2.7, "lifetime_ps": 49, "percent_of_heat": 2.6}, {"branch": 3, "at": "q = (1/7, 0, 0)", "equivalent_wavevectors": 2, "frequency_cm-1": 22, "speed_km_per_s": 3.8, "lifetime_ps": 25, "percent_of_heat": 2.5}, {"branch": 3, "at": "q = (0, 0, 1/3)", "equivalent_wavevectors": 2, "frequency_cm-1": 33, "speed_km_per_s": 3.7, "lifetime_ps": 17, "percent_of_heat": 2.5}, {"branch": 1, "at": "q = (0, 0, 1/3)", "equivalent_wavevectors": 2, "frequency_cm-1": 19, "speed_km_per_s": 2.4, "lifetime_ps": 34, "percent_of_heat": 2.2}], "heat_capacity_weighted_anharmonic_linewidth_percent_of_frequency": 4.7, "cubic_forces_at_classical_thermal_displacements_percent_of_harmonic": 27, "four_phonon_percent_of_heat_carrying_phonons_scattering": 9, "tunnelling_percent_of_conductivity": 16}, "ground_state": {"method": "r²SCAN+rVV10", "program": "dft", "energy_above_hull_meV_per_atom": 0, "magnetic_order": "none"}, "notes_on_the_results": {"notes": ["The conductivity would be 9% higher without four-phonon scattering, and 1% lower in the relaxation-time approximation.", "Our own correction for the longest sound waves, which phono3py's mesh samples poorly, gives 13% of the conductivity.", "Tunnelling isn't calculated again for the mean values without four-phonon scattering, with one isotope of each element and in grains, but is held at 0.23 W/(m K).", "By the fitted force constants, the lowest optical mode at Γ is 49 cm⁻¹, moving the atoms mostly along b, with 71% of its kinetic energy on Sn and 24% on S (12% on S3 and 11% on S2); and the lowest mode of the waves that double the cell, at q = (0, 0, 1/2), is 28 cm⁻¹, moving the atoms mostly along a, with 40% of its kinetic energy on Ba, 34% on Sn and 26% on S. Under 40 cm⁻¹ the fit can be off by tens of cm⁻¹, and can hide a weak instability.", "At 600 K its phonons are strongly damped. Heat then also shifts their frequencies, which is left out, and can change the value by a third or more.", "A separate calculation of its harmonic spectrum, by frozen waves, found no imaginary mode at its own wavevectors."]}, "run_times": {"this_property": ["Drawing of randomly displaced supercells: 2 s on 4 vCPUs (AMD EPYC).", "r²SCAN+rVV10 single point, 74 runs: from 11 s (60 atoms, 5 k-points) to 44 s (100 atoms, 2×2×2 k-mesh) on 16 vCPUs (AMD EPYC), summing to 26 min.", "r²SCAN DFPT permittivity and Born charges with their ground state (20 atoms, 48 k-points, further k-points of its own for the field's response): 30 s on 16 vCPUs (AMD EPYC).", "phono3py and FourPhonon, phonon Boltzmann transport with three-phonon scattering and randomly sampled four-phonon processes, after a fit of force constants to given forces (20 atoms, 315 three-phonon q-points): 3.2 min on 16 vCPUs (AMD EPYC).", "Together these used 7.9 vCPU-hours."]}}